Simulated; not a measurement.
{"formula": "Ti6O", "space_group": "P-31c", "property": "a calculation that gave no result", "of": {"calculation": "a core-hole calculation", "settings": {"element": "Ti", "functional": "hse06"}}, "method": {"name": "a core-hole calculation in HSE06, for the crystal as relaxed in r²SCAN", "program": "dft"}, "structure": {"cell": {"a": 5.103, "c": 9.444}, "sites": [["Ti", "12i", -0.005, 0.3316, 0.619], ["O", "2c", "1/3", "2/3", 0.25]], "relaxed_in": "r²SCAN", "starting_structure": "a measured one from the Crystallography Open Database"}, "ground_state": {"method": "r²SCAN", "program": "dft", "energy_above_hull_meV_per_atom": 0, "magnetic_order": "none"}, "notes_on_the_results": {"notes": ["The DFT code gave no binding energy, since with the hole the supercell's moments or occupations changed by more than it allows for a hole."]}, "run_times": {"this_calculation": ["HSE06 single point (14 atoms, 144 k-points): 79 s on 16 vCPUs (AMD EPYC).", "HSE06 ΔSCF core-level binding energy from a ground state and a spin-polarised core-hole run, with its final state rejected (42 atoms, 48 k-points): 2.4 h on 32 vCPUs (Intel Xeon).", "Together these used 79 vCPU-hours."]}}